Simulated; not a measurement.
{"formula": "CdSiAs2", "space_group": "I-42d", "property": "point defect", "of": {"defect": "Eu on Cd's site"}, "method": {"name": "HSE06 supercell at one k-point, with the atoms held where r²SCAN left them after a search in PBEsol, and corrected for its size", "program": "VASP 6.6.1, with our DFT code for the band gap and the permittivities, and pydefect 0.10.1 for the correction", "known_error": "Levels of a 4f shell weren't checked against measurement, but in r²SCAN Eu's lay 1.1 and 2.9 eV nearer the valence band, in two crystals, than an empirical model of spectra puts them."}, "notes": ["Charges from +3 to −3 were calculated, in a supercell of 48 atoms whose images lie 10.8 Å apart. There, at one mean-value k-point, away from Γ, VASP relaxed 26 defect structures with PBEsol, and then, with r²SCAN, the best at each charge that the defect held. A relaxation stops, often at its first step in the second functional, once it is predicted to gain under 4 meV more in the first or 8 meV in the second, and that gain is counted. One that runs out of steps may have up to 50 meV left. The size correction (after Kumagai and Oba) uses a static permittivity of 13.5 to 14.1 by axis.", "Each charge's spin was set by Hund's rule."], "caution": "Some of these results are doubtful; see the notes after them.", "structure": {"cell": {"a": 5.918, "c": 10.937}, "sites": [["Cd", "4a", 0, 0, 0], ["Si", "4b", 0, 0, 0.5], ["As", "8d", 0.2905, 0.25, 0.125]], "relaxed_in": "r²SCAN", "starting_structure": "a calculated one from the Materials Project"}, "values": {"stable_charges": null, "transition_levels": null}, "ground_state": {"method": "r²SCAN", "program": "our DFT code", "energy_above_hull_meV_per_atom": 0, "magnetic_order": "none"}, "notes_on_the_results": {"notes": ["VASP then ran HSE06 on three of the defect's structures and on the perfect cell, with the atoms held. Those are the states that were stable in r²SCAN or might become so, and the hybrid hasn't tested any other charge. The valence-band top is the perfect cell's highest level, moved by r²SCAN's step from its k-point to the true top, and the gap of 1.4 eV is HSE06's by our DFT code.", "Its levels in HSE06 aren't settled, since not every run finished soundly.", "Counting from the valence-band top, the study from r²SCAN's energies, in the same gap, has (+1/0) at 0.36 eV.", "These further numbers aren't settled. HSE06 has only a state at a charge of 0, and so no level.", "The remaining notes are on the crystal's structure and ground state.", "At its size, the gap in r²SCAN is typically 20 to 40% too narrow, by our tests, and can be under half the real one."]}, "run_times": {"this_property": ["Our DFT code, r²SCAN single point (8 atoms, 75 k-points): 4 s on 4 vCPUs (AMD EPYC).", "Our DFT code, HSE06 single point with band energies (8 atoms, 75 k-points, bands at 4 k-points): 55 s on 16 vCPUs (Intel Xeon).", "Our DFT code, r²SCAN single point with band energies (8 atoms, 5×5×5 k-mesh, bands at 4 k-points): 9 s on 4 vCPUs (AMD EPYC).", "Our DFT code, r²SCAN DFPT Γ-point phonons, permittivity and Born charges with their ground state (8 atoms, 147 k-points, 147-point k-mesh for the density and further k-points of its own for the field's response): 3.1 min on 4 vCPUs (Intel Xeon 6975P-C).", "pydefect, finite-size charge corrections, 29 runs: 2 to 3 s each on 4 vCPUs, summing to 59 s.", "Its runs, timed or not, include those on the perfect crystal, and the semilocal search for the defect's structures."]}}